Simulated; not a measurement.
{"formula": "Hf2ZrSi2", "space_group": "P4/mbm", "property": "Bader charges", "method": {"name": "r²SCAN, with Bader's analysis of the density", "program": "our DFT code", "known_error": "In our tests on over 100 crystals, our DFT code's and VASP's mean charges of an element differed by 0.01 e in the median, and by about 0.3 e at most, in perchlorates, where our DFT code's match a calculation with all the electrons."}, "notes": ["A Bader charge is not an oxidation state: in a salt it's usually smaller, and in an alloy it also counts how the atoms share the space.", "Our own script averages the atoms' charges, and gives any maximum of the density on a bond between two like atoms of a non-metal or metalloid to those atoms.", "Electrons between the atoms, as in an electride, count as an atom's unless the density has a maximum there.", "The values leave out spin–orbit coupling."], "values": {"mean_charges_e": {"Hf": 1.18, "Zr": 1.02, "Si": -1.7}, "mean_basin_volumes_Å3": {"Hf": 15.9, "Zr": 16.6, "Si": 21.3}}, "structure": {"cell": {"a": 7.053, "c": 3.657}, "sites": [["Hf", "4g", 0.1737, 0.6737, 0], ["Zr", "2b", 0, 0, 0.5], ["Si", "4h", 0.3775, 0.8775, 0.5]], "relaxed_in": "r²SCAN", "starting_structure": "a calculated one from the Open Quantum Materials Database"}, "ground_state": {"method": "r²SCAN", "program": "our DFT code", "energy_above_hull_meV_per_atom": 23, "magnetic_order": "none"}, "run_times": {"this_property": ["Our DFT code, r²SCAN single point with Bader charges (10 atoms, 450 k-points): 39 s on 4 vCPUs (AMD EPYC)."]}}